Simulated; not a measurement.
{"formula": "ZrIrBi", "space_group": "F-43m", "property": "infrared spectrum", "method": {"name": "r²SCAN, from the harmonic vibrations at Γ and the Born charges", "program": "dft", "known_error": "In our tests of r²SCAN on 200 measured infrared and Raman lines of 41 crystals, half of the frequencies were within 1.6% and nine in ten within 7%, soft ones worst, but no intensity was compared with a measurement."}, "notes": ["By symmetry, the optical modes are 2T2, seen in both Raman and infrared spectra.", "Only a few kinds of bond are examined in naming a mode's motion, so it may also stretch others.", "The lines are at their harmonic, transverse frequencies. Stability away from Γ wasn't calculated. Intensities are areas, averaged over directions and for a mole of the formula as it's written. A relative one has the largest as 100. Only the main shares of the kinetic energy are given.", "The values leave out spin–orbit coupling.", "The remaining notes are on the crystal's structure and ground state.", "Without spin–orbit coupling, the gap in r²SCAN of a compound of Pb, Bi or Po can be far wider than the real one, as it is in PbTe and Bi₂Te₃.", "With spin–orbit coupling a gap in r²SCAN is usually too narrow, so it needn't be nearer the real one than the gap without."], "structure": {"cell": {"a": 6.443}, "sites": [["Zr", "4a", 0, 0, 0], ["Ir", "4c", 0.25, 0.25, 0.25], ["Bi", "4b", 0.5, 0.5, 0.5]], "relaxed_in": "r²SCAN", "starting_structure": "a calculated one, made by putting other elements into a structure from the Materials Project or the Crystallography Open Database and relaxing it with the learned potential PET-OMat"}, "values": {"infrared_active_lines": 2, "strongest_line_cm-1": 182, "its_intensity_km_per_mol": 457, "total_intensity_km_per_mol": 695, "highest_polar_longitudinal_frequency_cm-1": 201, "lines": [{"frequency_cm-1": 147, "symmetry": "T2", "relative_intensity": 52, "raman_active": true, "kinetic_energy": "Bi 55%, Ir 42%", "motion": "stretches Ir–Bi"}, {"frequency_cm-1": 182, "symmetry": "T2", "relative_intensity": 100, "raman_active": true, "kinetic_energy": "Zr 78%, Ir 19%"}]}, "ground_state": {"method": "r²SCAN", "program": "dft", "energy_above_hull_meV_per_atom": 0, "magnetic_order": "none"}, "notes_on_the_results": {"notes": ["The Born charges, as means over directions and each element's atoms, are 2.85 for Zr, −4.95 for Ir and 2.10 for Bi. A flat surface's strongest phonon polariton, at which the permittivity is −1, lies at 200 cm⁻¹."]}, "run_times": {"this_property": ["r²SCAN DFPT Γ-point phonons, permittivity and Born charges with their ground state (3 atoms, 8×8×8 k-mesh, further k-points of its own for the field's response): 36 s on 4 vCPUs (AMD EPYC)."]}}